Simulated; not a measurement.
{"film": "amorphous In–Zn oxide (In:Zn = 2:1)", "defect": "one F in place of an O", "series": "F atoms in place of O in amorphous In–Zn oxide (In:Zn = 2:1), from site to site", "method": "Plane-wave PAW DFT in our DFT code, at the one k-point (¼, ¼, ¼) and at the film's own fixed lattice. r²SCAN found the structures, with the middle of a smooth cutoff at 330 eV in the searches and then at 540 eV. HSE06, DD-PBE0 and HISS are single points at those structures, at 510 eV. DD-PBE0 has 1/ε∞ = 0.246 of exact exchange, by the film's calculated ε∞, and HISS is a double range-separated hybrid. An even number of electrons was relaxed without spin, and then tested for a lower magnetic state in r²SCAN, but not in the hybrids. \"HSE06, relaxed\" is no single point, but has each structure converged again in HSE06. At each charge DFT relaxed starting structures about the site. Where a first round of those gave a form of the wanted sort, with an even number of electrons, a learned potential proposed more. The lowest form of that sort was taken, which needn't be the lowest in the cell. Where hops were searched, it then settled, step by step, into any lower minimum that it reaches with its charge kept, either over less than 0.2 eV or, if that minimum is no hop away, by a way no higher than its lowest hop. The film wasn't annealed about it. At +1 it's the ion F⁻ at the chosen O's site, or within 2.5 Å of it. At −1, r²SCAN searched for a form that traps two further electrons on metals, of which one lies within 4.2 Å of that site or of the ion. Where there is none, or the level (+1/−1) lies over the conduction edge, it's a shallow donor as far as this search shows, and any such trap is at most metastable. Its starts had the ion at or beside its site, so that form and level are for an ion that has had no time to diffuse away. Parting into a neutral vacancy and a distant ion is often lower, and is estimated apart, where both were calculated. That adds the vacancy's formation energy to that of the added ion that is its cell's lowest in r²SCAN, with no interaction or barrier. Charge 0 wasn't searched, since all three traps of one electron that we tested gave it to the band in a larger cell. A formation energy has the Fermi level at the same method's conduction edge, counts F from ½F₂ and O from ½O₂ at rest, and has Kumagai and Oba's correction for a charge's images. A level (q/q′) is the Fermi level at which those charges' lowest forms tie. Unless they say otherwise, levels are counted from the same method's conduction edge in the perfect cell, with its atoms at rest, so a positive one is in the band. The valence edge is that cell's highest filled level, and a level under it means that the holes would rather be in the band. Two charges' forms may lie at different places, and what is calculated from both then includes the energy of that move. The edges are from a 2×2×2 mesh through Γ. Electrons that spread over more than a quarter of the atoms are the band's, and give no value. Atoms' charges and spins, lengths and harmonic wavenumbers are r²SCAN's, the last with all but the defect's own atoms held. A free energy adds the ideal gases, those atoms' modes and an O₂'s spin states, less the chosen O's three modes for each O of the film that those atoms include or replace, and no other change in the film's vibrations or edges. To see whether the glass itself had relaxed, each of r²SCAN's forms was undone and relaxed, which can miss a gain. A form one hop away wasn't, and may include one. It's the end of a hop that was recorded, and others may end lower. In, Ga and Zn count as bonded to O, F or N within 2.65, 2.35 and 2.5 Å, and to Cl within 0.35 more. Two anions are bonded within 2.1 Å, or 2.3 with Cl. A metal's count of O leaves out an added O₂. Its bond to O is broken or made if it passes that length by 0.15 Å on both sides. Coordinates are in Å from the middle of the defect's anions, or from the O that has most of a lone hole, as are a form's distances to the chosen site and to other forms. The film's change leaves out any atom that is added or taken out, with its bonds.", "film's_making": "The film is modelled by 8 cubic, periodic and stoichiometric cells of 168 atoms, with no surface and no hydrogen of their own. A learned potential cooled each from a melt, at 30 K/ps from 1,900 to 700 K, at no pressure. Most compositions were cooled more slowly, but those like this one then tend to crystallise. r²SCAN relaxed the cells to zero pressure, though a cube keeps a shear stress of about 1 GPa, and aged them: it put a vacancy (neutral, and +2) or a proton at each O, or a hydride beside each metal atom, relaxed, undid that and relaxed again, and kept any form that was over 0.04 eV lower with no O–O or metal–metal bond. A wider search can still find lower ones. A sputtered or ALD film isn't made so, and its structure may differ.", "known_errors": "At 30 sites of ten such defects in three compositions, r²SCAN's search was repeated with up to twice the starts and other random shakes. Of their 55 forms, 51 kept their energy within 0.05 eV. The other four differed by 0.3 to 0.5 eV (20 to 35% of r²SCAN's mean gap), two each way, so a search can miss a lower form. The two that fell were among the five traps beside F or Cl, so the level (+1/−1) may well be too high, there by 0.15 eV. In cells four times as large, relaxed again in r²SCAN at the lower cutoff and with no new search, 55 formation energies moved by 0.13 eV, and 39 levels by 0.12 (root mean squares; both about 9% of that gap). Those of charged added O, of two holes and of two trapped electrons moved by up to 0.5. At the same structures, 16 r²SCAN levels differed in VASP by 0.04 eV, and 47 formation energies by 0.08 (root mean squares; 3 and 6% of that gap). From each method's conduction edge, 27 two-electron levels of added O, and of N, F or Cl in an O's place, lay on average 0.60 eV higher in r²SCAN than in the RPA with G₀W₀'s edge, and 0.42 higher in HSE06 (20 and 14% of G₀W₀'s gap). DD-PBE0's and HISS's differed from the RPA's by 2 and 4% of it (root mean squares).", "lab_check": "No energy or level of this defect in an amorphous film was compared with a measurement, so those and their trends with composition are unchecked. In crystals, the enthalpies of making ZnF₂ and GaF₃ from their metals' oxides and F₂, with O₂ given off, were compared with measured ones, at 298 K and with r²SCAN's harmonic modes. HSE06's were 2.5% off (0.05 eV for each F; a root mean square), within our bar of 0.2 eV, r²SCAN's and DD-PBE0's 3%, and HISS's 6%. In crystalline In₂O₃ and ZnO, r²SCAN's search found no form that traps further electrons. That agrees with measured films of In₂O₃ and (Mg,Zn)O, in which F is a shallow donor, though most of their F gives no carrier. HSE06's gap of amorphous InGaZnO₄ is 21% under measured ones, and DD-PBE0's and HISS's are 8 to 9% over.", "cell": {"atoms": "In48 Zn24 O96", "side_Å": 13.0, "film's_density_g/cm³": 6.48}, "site": "cell 2, site 156 (In3Zn), an O that was chosen at random, apart from its cell's others", "that_O_in_the_perfect_film": {"its_metals_(and_how_many_O_each_has)": "Zn at 2.09 Å (4 O), In at 2.15 Å (6 O), In at 2.17 Å (5 O), In at 2.21 Å (6 O)", "Bader_charge_e": -1.28, "electron's_potential_energy_over_the_mean_at_O_eV": -0.01, "atoms_within_3.5_Å_of_it_xyz": "O 0.00 0.00 0.00; Zn -1.69 1.05 -0.66; In 0.41 -1.24 -1.71; In -0.97 -0.34 1.91; In 1.32 1.76 -0.19; O -0.43 2.36 -1.24; O -2.10 1.42 1.31; O -1.34 -2.31 1.25; O 1.37 0.57 -2.57; O -1.78 -1.32 -2.05; O 2.01 1.27 1.93; O 2.47 -1.68 -1.29; Zn 1.77 -0.44 2.70; O 1.66 -2.30 1.69; Zn 0.21 -3.26 0.72"}, "cell's_gap_eV": {"r²SCAN": 0.71, "HSE06": 1.81, "DD-PBE0": 2.46, "HISS": 2.69, "HSE06, relaxed": 1.94}, "calculated_static_permittivity_in_the_correction": 14.2, "charges": [{"charge": "+1", "starting_structures": "24", "it_is": "a fluoride ion", "its_anions": [{"atom": "F", "its_metals_(and_how_many_O_each_has)": "In at 2.26 Å (5 O), In at 2.33 Å (4 O), In at 2.34 Å (5 O)", "Bader_charge_e": -0.81}], "from_the_chosen_site_Å": 0.22, "film's_change": {"furthest_move": "O by 0.71 Å", "move_over_0.5_Å": "1 O", "bonds_made": "1 In–O"}, "atoms_within_3.5_Å_xyz": "F 0.00 0.00 0.00; In 0.25 -1.19 -1.90; In -1.23 -0.20 1.97; In 1.22 1.98 -0.30; Zn -2.07 1.36 -0.74; O -0.59 2.35 -1.29; O -1.52 -2.12 1.20; O 1.81 1.41 1.80; O 1.17 0.65 -2.63; O -2.23 1.50 1.22; O 1.46 -2.16 1.61; O -1.93 -1.17 -2.08; Zn 1.59 -0.29 2.62; O 2.27 -1.63 -1.39; Zn 0.01 -3.12 0.68", "its_own_atoms'_wavenumbers_cm⁻¹": [289, 271, 183], "formation_energy_eV": {"r²SCAN": -1.55, "HSE06": -1.47, "DD-PBE0": -1.18, "HISS": -1.24}, "of_which_the_images'_correction_in_r²SCAN_eV": 0.13, "to_add_for_a_free_energy_eV": {"against": "1 bar of F₂ and 0.2 bar of O₂", "100 °C": -0.07, "250 °C": -0.1, "400 °C": -0.13}}, {"charge": "−1", "starting_structures": "32, of which 32 shared their charge with a band, or had no bond to hold it", "no_form": "r²SCAN found none here, and the hybrids weren't tried."}], "levels_from_the_conduction_edge_eV": "None was found: in r²SCAN no form kept further electrons at the defect, so there it's probably a shallow donor.", "formation_energy_of_this_site's_bare_vacancy,_before_any_settling_elsewhere,_by_charge_eV": {"+2": {"r²SCAN": 2.82, "HSE06": 2.99, "DD-PBE0": 3.57, "HISS": 4.12, "HSE06, relaxed": 3.1}}, "energy_of_filling_it_from_½F₂,_with_electrons_at_the_conduction_edge_eV": {"from charge +2 to +1": {"r²SCAN": -4.37, "HSE06": -4.46, "DD-PBE0": -4.75, "HISS": -5.36}}, "notes": ["At charge +1, relaxing in HSE06 led to another structure, with a move of 0.6 Å, so that has no value.", "HSE06's relaxation of the perfect film moved an atom by 0.8 Å, so its formation energies may include a change of the film's own."], "note_on_the_runs": "A run of rough relaxations has up to four, with the time of all and the steps of the longest.", "run_times": ["rough r²SCAN relaxations of a search, in our DFT code, 18 runs (168 atoms): 47 to 950 s each on 4 vCPUs (AMD EPYC, Intel Xeon).", "relaxations with a learned potential, and not DFT (168 atoms): 7 s on one shared H100.", "r²SCAN relaxation and single point, in our DFT code, 3 runs (168 atoms): 164 to 287 s each on 8 vCPUs (AMD EPYC).", "single points in HSE06, DD-PBE0, HISS, with the search for lower states, in our DFT code (168 atoms): 42 s on one H100.", "HSE06 relaxation and single point, in our DFT code (168 atoms): 24 s on one H100.", "r²SCAN force constants by finite differences, in our DFT code, 2 runs (168 atoms): 171 to 291 s each on 8 vCPUs (AMD EPYC, Intel Xeon).", "the molecule F₂ in each method, with its modes, in our DFT code (2 atoms): 208 s on 8 vCPUs (AMD EPYC 9755).", "the molecule O₂ in each method, in our DFT code (2 atoms): 246 s on 8 vCPUs (AMD EPYC).", "single points in HSE06, DD-PBE0, HISS, with the search for lower states, in our DFT code (168 atoms): 50 s on one H200.", "HSE06 relaxation and single point, in our DFT code (168 atoms): 26 s on one H200.", "single points in r²SCAN, HSE06, DD-PBE0, HISS, with the search for lower states, in our DFT code (168 atoms): 145 s on one H200.", "single points in HSE06, with the search for lower states, in our DFT code (168 atoms): 40 s on one H200."]}